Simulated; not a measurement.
{"formula": "YMn3Ge2", "space_group": "C2/m", "property": "Bader charges", "method": {"name": "r²SCAN, with Bader's analysis of the density", "program": "our DFT code", "known_error": "In our tests on over 100 crystals, our DFT code's and VASP's mean charges of an element differed by 0.01 e in the median, and by about 0.3 e at most, in perchlorates, where our DFT code's match a calculation with all the electrons."}, "notes": ["Sites are numbered by element in the order of the structure's list, and are given only where an element's atoms differ by 0.05 e or more.", "A Bader charge is not an oxidation state: in a salt it's usually smaller, and in an alloy it also counts how the atoms share the space.", "Our own script averages the atoms' charges, and gives any maximum of the density on a bond between two like atoms of a non-metal or metalloid to those atoms.", "Electrons between the atoms, as in an electride, count as an atom's unless the density has a maximum there.", "The remaining notes are on the crystal's structure and ground state.", "A non-collinear magnetic order, of which none was calculated, may be lower.", "r²SCAN can give a metal moments that are too large, or that the real one lacks, and can choose the wrong order.", "r²SCAN's large moments on Mn made several metals' volumes over 5% too large in our tests."], "values": {"mean_charges_e": {"Y": 1.68, "Mn": 0.28, "Ge": -1.27}, "charges_of_unlike_sites_e": {"Mn1": 0.31, "Mn2": 0.28, "Mn3": 0.25, "Ge1": -1.34, "Ge2": -1.19}, "mean_basin_volumes_Å3": {"Y": 16.1, "Mn": 14.0, "Ge": 23.3}}, "structure": {"cell": {"a": 15.073, "b": 4.043, "c": 7.644, "beta": 116.05}, "sites": [["Y", "4i", 0.1462, 0, 0.0604], ["Mn", "4i", 0.0496, 0, 0.3887], ["Mn", "4i", 0.3076, 0, 0.5404], ["Mn", "4i", 0.4101, 0, 0.3425], ["Ge", "4i", 0.2016, 0, 0.7273], ["Ge", "4i", 0.4812, 0, 0.8249]], "relaxed_in": "r²SCAN", "starting_structure": "a calculated one from the Alexandria database"}, "ground_state": {"method": "r²SCAN", "program": "our DFT code", "energy_above_hull_meV_per_atom": 25, "magnetic_order": "antiferromagnetic"}, "run_times": {"this_property": ["Our DFT code, r²SCAN single point with Bader charges (24 atoms, 240 k-points, spin-polarised): 2.2 min on 16 vCPUs (Intel Xeon)."]}}